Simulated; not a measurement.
{"formula": "C36H26Br2N2O8", "space_group": "P-1", "property": "electric field gradients and quadrupole couplings", "method": {"name": "r²SCAN+rVV10", "program": "dft", "known_error": "In our tests on 74 crystals, 83 quadrupole couplings of various elements lay typically 10% from the measured ones, and within 25% four times in five, though small ones can be far off."}, "notes": ["The gradients are for atoms at rest. Vzz is the tensor's principal value of largest size. A coupling is the size of eQVzz/h, for the isotope's tabulated quadrupole moment Q (Stone, IAEA, INDC(NDS)-0833, 2021). A site's number counts its element's sites in the structure's order.", "Our tests had no ²H, and no ¹⁴N in a molecule. Where water or a CH₃, NH₃ or NH₄ group turns, a measured coupling is an average, and can be far smaller.", "The remaining notes are on the crystal's structure and ground state.", "In a crystal of molecules, the gap in r²SCAN+rVV10 was typically 35 to 45% narrower than by G₀W₀ in our tests."], "caution": "Some of these results are doubtful; see the notes after them.", "structure": {"cell": {"a": 7.159, "b": 9.937, "c": 11.914, "alpha": 114.6, "beta": 98.8, "gamma": 98.54}, "sites": [["C", "2i", -0.0018, 0.1072, 0.4579], ["C", "2i", 0.0227, 0.3334, 0.1243], ["C", "2i", 0.0438, 0.399, 0.2564], ["C", "2i", 0.1018, 0.818, 0.9509], ["C", "2i", 0.1156, 0.0391, 0.6218], ["C", "2i", 0.1142, 0.1509, 0.5779], ["C", "2i", 0.1215, 0.4176, 0.0724], ["C", "2i", 0.1541, 0.5458, 0.3347], ["C", "2i", 0.1571, 0.8969, 0.0788], ["C", "2i", 0.2329, 0.564, 0.1493], ["C", "2i", 0.2322, 0.0546, 0.7455], ["C", "2i", 0.2251, 0.3165, 0.6465], ["C", "2i", 0.2449, 0.6268, 0.2794], ["C", "2i", 0.2855, 0.0477, 0.1444], ["C", "2i", 0.3264, 0.1265, 0.2775], ["C", "2i", 0.3718, 0.1222, 0.0807], ["C", "2i", 0.4461, 0.2702, 0.3408], ["C", "2i", 0.4897, 0.2661, 0.1488], ["H", "2i", -0.0044, 0.1923, 0.424], ["H", "2i", 0.0302, 0.6663, 0.7028], ["H", "2i", 0.1058, 0.8494, 0.1389], ["H", "2i", 0.1123, 0.3688, 0.9713], ["H", "2i", 0.1654, 0.5967, 0.4362], ["H", "2i", 0.1565, 0.8699, 0.8945], ["H", "2i", 0.264, 0.0753, 0.3317], ["H", "2i", 0.2944, 0.2777, 0.8098], ["H", "2i", 0.3092, 0.6292, 0.1094], ["H", "2i", 0.3466, 0.0701, 0.9782], ["H", "2i", 0.3834, 0.5515, 0.672], ["H", "2i", 0.478, 0.3356, 0.4431], ["H", "2i", 0.4425, 0.6693, 0.8944], ["O", "2i", 0.245, 0.9397, 0.7579], ["O", "2i", 0.252, 0.3836, 0.5796], ["O", "2i", 0.2817, 0.3818, 0.7669], ["O", "2i", 0.3136, 0.1902, 0.8381], ["N", "2i", 0.4747, 0.6631, 0.7237], ["Br", "2i", 0.3872, 0.8309, 0.3829]], "relaxed_in": "r²SCAN+rVV10", "starting_structure": "a measured one from the Crystallography Open Database"}, "values": {"sites": {"C1": {"Vzz_1e21_V_per_m2": 3.7, "asymmetry": 0.18}, "C2": {"Vzz_1e21_V_per_m2": 2.67, "asymmetry": 0.23}, "C3": {"Vzz_1e21_V_per_m2": 3.12, "asymmetry": 0.07}, "C4": {"Vzz_1e21_V_per_m2": 3.85, "asymmetry": 0.31}, "C5": {"Vzz_1e21_V_per_m2": 2.5, "asymmetry": 0.48}, "C6": {"Vzz_1e21_V_per_m2": 2.69, "asymmetry": 0.36}, "C7": {"Vzz_1e21_V_per_m2": 3.09, "asymmetry": 0.01}, "C8": {"Vzz_1e21_V_per_m2": 2.45, "asymmetry": 0.26}, "C9": {"Vzz_1e21_V_per_m2": 2.2, "asymmetry": 0.65}, "C10": {"Vzz_1e21_V_per_m2": 2.59, "asymmetry": 0.29}, "C11": {"Vzz_1e21_V_per_m2": 3.42, "asymmetry": 0.6}, "C12": {"Vzz_1e21_V_per_m2": 3.59, "asymmetry": 0.19}, "C13": {"Vzz_1e21_V_per_m2": -3.6, "asymmetry": 0.62}, "C14": {"Vzz_1e21_V_per_m2": 3.97, "asymmetry": 0.1}, "C15": {"Vzz_1e21_V_per_m2": 2.76, "asymmetry": 0.07}, "C16": {"Vzz_1e21_V_per_m2": 3.01, "asymmetry": 0.3}, "C17": {"Vzz_1e21_V_per_m2": -3.17, "asymmetry": 0.86}, "C18": {"Vzz_1e21_V_per_m2": -3.32, "asymmetry": 0.77}, "H1": {"Vzz_1e21_V_per_m2": 2.86, "asymmetry": 0.03, "isotope": "2H", "quadrupole_coupling_size_MHz": 0.198, "highest_NQR_line_MHz": 0.15}, "H2": {"Vzz_1e21_V_per_m2": 2.81, "asymmetry": 0.06, "isotope": "2H", "quadrupole_coupling_size_MHz": 0.194, "highest_NQR_line_MHz": 0.149}, "H3": {"Vzz_1e21_V_per_m2": 2.83, "asymmetry": 0.08, "isotope": "2H", "quadrupole_coupling_size_MHz": 0.196, "highest_NQR_line_MHz": 0.151}, "H4": {"Vzz_1e21_V_per_m2": 2.87, "asymmetry": 0.07, "isotope": "2H", "quadrupole_coupling_size_MHz": 0.199, "highest_NQR_line_MHz": 0.152}, "H5": {"Vzz_1e21_V_per_m2": 2.89, "asymmetry": 0.06, "isotope": "2H", "quadrupole_coupling_size_MHz": 0.2, "highest_NQR_line_MHz": 0.153}, "H6": {"Vzz_1e21_V_per_m2": 2.63, "asymmetry": 0.08, "isotope": "2H", "quadrupole_coupling_size_MHz": 0.182, "highest_NQR_line_MHz": 0.14}, "H7": {"Vzz_1e21_V_per_m2": 2.87, "asymmetry": 0.07, "isotope": "2H", "quadrupole_coupling_size_MHz": 0.198, "highest_NQR_line_MHz": 0.152}, "H8": {"Vzz_1e21_V_per_m2": 1.03, "asymmetry": 0.4, "isotope": "2H", "quadrupole_coupling_size_MHz": 0.071, "highest_NQR_line_MHz": 0.06}, "H9": {"Vzz_1e21_V_per_m2": 2.85, "asymmetry": 0.07, "isotope": "2H", "quadrupole_coupling_size_MHz": 0.197, "highest_NQR_line_MHz": 0.151}, "H10": {"Vzz_1e21_V_per_m2": 2.73, "asymmetry": 0.07, "isotope": "2H", "quadrupole_coupling_size_MHz": 0.188, "highest_NQR_line_MHz": 0.145}, "H11": {"Vzz_1e21_V_per_m2": 1.77, "asymmetry": 0.22, "isotope": "2H", "quadrupole_coupling_size_MHz": 0.122, "highest_NQR_line_MHz": 0.098}, "H12": {"Vzz_1e21_V_per_m2": 2.8, "asymmetry": 0.08, "isotope": "2H", "quadrupole_coupling_size_MHz": 0.194, "highest_NQR_line_MHz": 0.149}, "H13": {"Vzz_1e21_V_per_m2": 2.81, "asymmetry": 0.06, "isotope": "2H", "quadrupole_coupling_size_MHz": 0.194, "highest_NQR_line_MHz": 0.148}, "O1": {"Vzz_1e21_V_per_m2": -14.8, "asymmetry": 0.12, "isotope": "17O", "quadrupole_coupling_size_MHz": 9.15, "highest_NQR_line_MHz": 2.74}, "O2": {"Vzz_1e21_V_per_m2": -12.2, "asymmetry": 0.55, "isotope": "17O", "quadrupole_coupling_size_MHz": 7.57, "highest_NQR_line_MHz": 2.16}, "O3": {"Vzz_1e21_V_per_m2": -10.9, "asymmetry": 0.83, "isotope": "17O", "quadrupole_coupling_size_MHz": 6.75, "highest_NQR_line_MHz": 1.83}, "O4": {"Vzz_1e21_V_per_m2": 11.4, "asymmetry": 0.18, "isotope": "17O", "quadrupole_coupling_size_MHz": 7.06, "highest_NQR_line_MHz": 2.1}, "N": {"Vzz_1e21_V_per_m2": 2.4, "asymmetry": 0.51, "isotope": "14N", "quadrupole_coupling_size_MHz": 1.19, "highest_NQR_line_MHz": 1.04}, "Br": {"Vzz_1e21_V_per_m2": 72.6, "asymmetry": 0.12, "Vzz_axis": "towards a neighbouring C", "isotope": "79Br", "quadrupole_coupling_size_MHz": 542, "highest_NQR_line_MHz": 272}}}, "ground_state": {"method": "r²SCAN+rVV10", "program": "dft", "energy_above_hull_meV_per_atom": 239, "magnetic_order": "none"}, "notes_on_the_results": {"notes": ["By Löwdin's projections, Br's p orbital along the axis of Vzz holds 1.21 electrons, and the two across it 1.94 each on average. These counts move charge from anions to cations, so they compare only between sites with like neighbours, and to about 0.03 electron. In our tests such counts followed large changes of a gradient, but not always those of about 10%.", "Where the asymmetry is near 1, Vzz's sign and axis say little.", "The remaining notes are on the crystal's structure and ground state.", "Its volume ends 7% smaller than in the measured structure from which it began. The calculation leaves out thermal and zero-point expansion."]}, "run_times": {"this_property": ["r²SCAN+rVV10 single point with electric field gradients (74 atoms, 60 k-points): 47 s on 16 vCPUs (Intel Xeon).", "r²SCAN+rVV10 single point (74 atoms, 60 k-points): 70 s on 16 vCPUs (Intel Xeon).", "Together these used 31 vCPU-minutes."]}}